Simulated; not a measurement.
{"formula": "Ni2MnO2(BO3)", "space_group": "Pbam", "property": "refractive index and optical absorption", "method": {"name": "r²SCAN+U by independent particles, moved to HSE06's gap, without excitons, local fields, phonons or spin–orbit coupling", "program": "dft", "known_error": "We have no test on magnets, and in our tests on 54 other crystals with direct gaps over 1.2 eV, it missed the refractive index measured below the gap by 3% on average."}, "notes": ["The onsets share the error of HSE06's gap. In our tests on 44 magnetic insulators of 3d metals, HSE06 missed the measured gap, mostly an edge of absorption, by 0.7 eV on average, and was usually too wide.", "The remaining notes are on the crystal's structure and ground state.", "In our tests on oxides, the gap in r²SCAN with a U missed measured ones by 0.5 eV on average, and was about as often too wide as too narrow.", "r²SCAN+U can choose the wrong magnetic order, or give one to a crystal that really has none."], "caution": "Some of these results are doubtful; see the notes after them.", "structure": {"cell": {"a": 9.125, "b": 12.58, "c": 2.946}, "sites": [["Ni", "2a", 0, 0, 0], ["Ni", "2d", 0, 0.5, 0.5], ["Ni", "4g", 0.004, 0.2805, 0], ["Mn", "4h", 0.2412, 0.1153, 0.5], ["B", "4h", 0.2208, 0.8612, 0.5], ["O", "4g", 0.1109, 0.1429, 0], ["O", "4g", 0.1179, 0.58, 0], ["O", "4h", 0.1269, 0.3605, 0.5], ["O", "4h", 0.1446, 0.7667, 0.5], ["O", "4h", 0.1463, 0.956, 0.5]], "relaxed_in": "r²SCAN+U (U = 2.4 eV on Ni and 1.7 eV on Mn)", "starting_structure": "a guess, made by putting other elements into another crystal's structure, and relaxing or resizing it with learned potentials"}, "values": {"refractive_index_at_long_wavelengths": 2.04, "electronic_permittivity": 4.17, "refractive_index_at_589_nm": 2.12, "refractive_index_at_589_nm_by_polarisation": {"along a": 2.15, "along b": 1.99, "along c": 2.21}, "birefringence_at_long_wavelengths": 0.168, "birefringence_at_589_nm": 0.215, "abbe_number": null, "onset_of_direct_absorption_at_1_per_μm_eV": 2.75, "onset_above_band_gap_eV": 0.03, "onset_of_direct_absorption_at_10_per_μm_eV": 4.0, "direct_absorption_at_589_nm_per_μm": 0, "efficiency_of_an_ideal_solar_cell_0.5_μm_thick_by_direct_absorption_percent": 7.4}, "ground_state": {"method": "r²SCAN+U", "program": "dft", "energy_above_hull_meV_per_atom": 0, "magnetic_order": "antiferromagnetic"}, "notes_on_the_results": {"notes": ["Every transition is moved up by 1.47 eV, which makes the least direct gap 2.72 eV, as in HSE06. That is also its band gap.", "The transition across r²SCAN+U's least direct gap is weak: its Kane energy 2|p|²/m is 0.03 eV, as a mean over polarisations (0.06 along a, 0.03 along b and 0.00 along c). Several states lie at each end, and the Kane energy is summed over those at one end. The first transition at that point whose mean Kane energy is 1 eV or more lies 1.85 eV higher.", "The polarisations' onsets lie close together: their spread, from where one reaches 1 per μm to where all do, is 0.05 eV.", "Up to 10 eV, the mean ε₂, smoothed by 0.1 eV, has peaks of 0.61 at 2.9 eV, 2.9 at 4.7 eV and 3.5 at 6.4 eV.", "The mean index rises by 0.0834 from 656 to 486 nm, for an Abbe number of 13.4, which doesn't count, since the crystal absorbs at or near those wavelengths.", "Sunlight (AM1.5G) offers 3.8 mA/cm² above the band gap of 2.72 eV, of which a film 500 nm thick on a mirror, with no reflection at its front, absorbs 3.3. With only the radiative loss of a perfect absorber with that gap, a film's efficiency would be 7.4%. That is as uncertain as the absorption near the edge.", "The shift exceeds the gap that it corrects, so the strength of the absorption near the edge is uncertain. Where that absorption is strong, the index is uncertain too, even at long wavelengths. In a magnet one shift for all transitions is crude, and those within an ion's own shell, which colour many such crystals, are missing. Its magnetic order, with its orbitals, has less symmetry than the given structure, and so adds to any difference between polarisations. Domains, or warmth, would average that part out.", "The remaining notes are on the crystal's structure and ground state.", "In rougher runs, whose k-points may differ, another magnetic order lies only 1.7 meV per Ni or Mn atom above the one that is given, and has a gap in r²SCAN+U that is about 0.4 eV narrower.", "In its magnetic order, a distortion shifts atoms by up to 0.01 Å, which is averaged out in the structure that is given."]}, "run_times": {"this_property": ["HSE06 single point with band energies (72 atoms, 8 k-points, bands at 1 k-point, spin-polarised): 79 s on 32 vCPUs (AMD EPYC).", "r²SCAN+U single point with independent-particle optics (72 atoms, 60 k-points, 30-point k-mesh for the optics, 624 bands, k·p interpolation between the k-points, spin-polarised): 6.7 min on 16 vCPUs (AMD EPYC).", "r²SCAN+U single point with independent-particle optics (72 atoms, 60 k-points, 1 k-point for the optics, 205 empty bands, spin-polarised): 12 min on 16 vCPUs (AMD EPYC).", "Together these used 5.6 vCPU-hours."]}}